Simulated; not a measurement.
{"formula": "CaBO2(OH)", "space_group": "P2_1", "property": "band gap", "method": {"name": "HSE06, without phonons or spin–orbit coupling, but for the values that name the coupling", "program": "dft"}, "notes": ["Coordinates of k are in the reciprocal axes of the conventional cell."], "caution": "The crystal's structure or ground state is in some doubt; see the notes after the results.", "values": {"band_gap_eV": 6.4, "gap_type": "indirect", "valence_top_at": "zone-boundary point k = (0, 0, 0.5)", "conduction_bottom_at": "Γ", "least_direct_gap_eV": 6.5, "least_direct_gap_at": "Γ", "band_gap_with_spin_orbit_eV": 6.4}, "structure": {"cell": {"a": 3.545, "b": 5.418, "c": 6.703, "beta": 93.51}, "sites": [["Ca", "2a", 0.2532, 0, 0.1442], ["H", "2a", 0.4549, 0.1889, 0.5003], ["B", "2a", 0.2693, 0.0055, 0.725], ["O", "2a", 0.2324, 0.7807, 0.8085], ["O", "2a", 0.2361, 0.2187, 0.8293], ["O", "2a", 0.3748, 0.0197, 0.524]], "relaxed_in": "r²SCAN", "starting_structure": "a calculated one from the Materials Project"}, "ground_state": {"method": "r²SCAN", "program": "dft", "energy_above_hull_meV_per_atom": 8, "band_gap_eV": 5.23, "magnetic_order": "none"}, "notes_on_the_results": {"notes": ["Spin–orbit coupling doesn't change the gap in r²SCAN on this structure, and so is taken not to change HSE06's.", "The remaining notes are on the crystal's structure and ground state.", "The crystal lies 8 meV per atom above another structure of this formula, one from the Materials Project in space group P2_1/c."], "on_the_method": {"known_error": "In our tests on 19 crystals other than halides to which it gave over 6 eV, HSE06 missed the measured gap, mostly an edge of absorption, by 0.65 eV on average, and was usually too narrow."}}, "run_times": {"this_property": ["HSE06 single point with band energies (12 atoms, 54 k-points, bands at 3 k-points): 19 s on 16 vCPUs (Intel Xeon).", "r²SCAN+SOC single point with band energies (12 atoms, 72 k-points, with a search for the band edges over many further k-points): 31 s on 16 vCPUs (Intel Xeon).", "Together these used 13 vCPU-minutes.", "Of these, the runs added for a study of the band edges with spin–orbit coupling (methods run: r²SCAN+SOC) used 8.3 vCPU-minutes.", "A calculation may also rest on runs that weren't added for it."]}}